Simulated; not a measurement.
{"formula": "Au2SnP2", "space_group": "Cmcm", "property": "plasma frequency and Fermi velocity", "method": {"name": "r²SCAN", "program": "The DFT code and BoltzTraP2 26.3.1", "known_error": "In our tests on 28 metals, its plasma frequencies missed the measured ones by 13% in the median and were mostly too high, most of all in the magnets Fe and FeSn, at 1.7 and 2.6 times the measured."}, "notes": ["BoltzTraP2 interpolated the bands from 513 irreducible k-points. The sums over the Fermi surface are at 300 K, without spin–orbit coupling. The plasma frequency is Drude's, unscreened. All electrons are taken to have one mean free path λ, which isn't calculated. Correlations that make electrons heavier are left out."], "values": {"plasma_frequency_eV": 5.13, "rms_fermi_velocity_1e5_m_per_s": 7.85, "resistivity_times_mean_free_path_1e-16_ohm_m2": 15.8, "lowest_plasma_frequency_eV": 5.04, "highest_plasma_frequency_eV": 5.26, "resistivity_times_mean_free_path_along_best_axis_1e-16_ohm_m2": 13.9, "resistivity_times_mean_free_path_along_worst_axis_1e-16_ohm_m2": 17.8}, "structure": {"cell": {"a": 3.229, "b": 11.375, "c": 11.239}, "sites": [["Au", "4a", 0, 0, 0], ["Au", "4c", 0, 0.2271, 0.25], ["Sn", "4c", 0, 0.4758, 0.25], ["P", "8f", 0, 0.2018, 0.0441]], "relaxed_in": "r²SCAN", "starting_structure": "a calculated one from the Alexandria database"}, "ground_state": {"method": "r²SCAN", "program": "dft", "energy_above_hull_meV_per_atom": 16, "magnetic_order": "none"}, "notes_on_the_results": {"notes": ["The plasma frequency is 5.26 eV along a, 5.08 along c and 5.04 along b, with a root mean square of 5.13. On their own k-mesh, these sums have 0.34 states per eV and atom at the Fermi level.", "The resistivity times λ is 13.9 × 10⁻¹⁶ Ω m² along a, 16.3 along c and 17.8 along b, with a harmonic mean of 15.8."]}, "run_times": {"this_property": ["r²SCAN single point with band energies, 5 runs (10 atoms, 240 k-points): from 9 s (bands at 96 k-points) to 23 s (bands at 320 k-points) on 16 vCPUs, summing to 83 s.", "BoltzTraP2, band interpolation and Boltzmann transport, 3 runs (10 atoms): from 15 s (5 bands, 96 irreducible k-points) to 17 s (6 bands, 513 irreducible k-points) on 4 vCPUs (AMD EPYC), summing to 47 s.", "Together these used 25 vCPU-minutes."]}}